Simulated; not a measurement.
{"formula": "Ta2VTe2Se4", "space_group": "P3m1", "property": "magnetocrystalline anisotropy and orbital moments", "method": {"name": "r²SCAN with spin–orbit coupling, in the projected form, by second variation, summed by tetrahedra", "program": "dft", "known_error": "On 20 ferromagnetic metals in our tests, given their measured structures and orders, it had the measured easy direction for 16 and the anisotropy constant within a factor of two for 10, but another order can reverse its sign. r²SCAN has no unique form for spins that can tilt. On 60 random magnets with small cells, in the DFT code but with smearing, older PAW data and coarser k-meshes, the spin–orbit part in its multicollinear form, which we trust less, differed from the projected form's by a median of 21%, and had the other sign for 6. In the projected form, second variation came within 10% of self-consistent runs for 56 of the 58 of those that had both."}, "notes": ["These values belong to the calculated collinear order, which may well not be the real one, and another order would have others.", "With so heavy an element, second variation can be a third off a self-consistent result.", "The anisotropy is for 0 K, and includes the dipolar energy. We haven't tested the orbital moments against measurements.", "An element's sites are numbered as they come in the structure.", "The remaining notes are on the crystal's structure and ground state.", "Without a U, r²SCAN+rVV10 can turn an insulating sulfide or selenide with moments into a metal, as r²SCAN did GaV₄S₈ in our tests, though most such metals had no gap in HSE06 either.", "r²SCAN+rVV10 can give a metal moments that are too large, or that the real one lacks, and can choose the wrong order."], "caution": "The crystal's structure or ground state is in some doubt; see the notes after the results.", "values": {"anisotropy_constant_MJ_per_m3": -9.16, "anisotropy_energy_meV_per_magnetic_atom": -4.2, "easy_plane_at_right_angles_to": "c", "direction_is_clear_of_the_k_point_error": true, "spin_magnetisation_T": 0.14, "orbital_moments_μB": {"spins along c": {"Ta1": -0.017, "Ta2": -0.014, "V": 0.004, "Te1": 0.002, "Te2": 0.002}, "spins along a": {"Ta1": -0.017, "Ta2": -0.017, "V": 0.031, "Te1": 0.012, "Te2": 0.012}}}, "structure": {"cell": {"a": 3.493, "c": 20.625}, "sites": [["Ta", "1a", 0, 0, 0], ["Ta", "1b", "1/3", "2/3", 0.3143], ["V", "1a", 0, 0, 0.6427], ["Te", "1b", "1/3", "2/3", 0.557], ["Te", "1b", "1/3", "2/3", 0.7285], ["Se", "1a", 0, 0, 0.2342], ["Se", "1a", 0, 0, 0.3945], ["Se", "1b", "1/3", "2/3", 0.0801], ["Se", "1b", "1/3", "2/3", 0.9197]], "relaxed_in": "r²SCAN+rVV10", "starting_structure": "a calculated one from the Alexandria database"}, "ground_state": {"method": "r²SCAN+rVV10", "program": "dft", "energy_above_hull_meV_per_atom": 73, "magnetic_order": "ferromagnetic", "kind_of_order_is_decided_in_this_method": false}, "notes_on_the_results": {"notes": ["Spin–orbit coupling is added to the collinear state by second variation. In r²SCAN the spin moments within atomic spheres are Ta1 0.41, Ta2 0.40, V 1.16, Te1 −0.10, Te2 −0.10 μB. The magnetic atoms are taken to be those of Ta1, Ta2 and V.", "The spins lie in the plane at right angles to c. Along c they cost 4.15 meV per magnetic atom more, so K = −9.16 MJ/m³, to within about 0.21 from the k-points and how they are summed.", "In meV per magnetic atom, the energy along a less that along c is made of −3.95 from spin–orbit coupling in second variation with smearing, −0.19 from removing the smearing and −0.01 from the dipolar fields between the atoms (without a sample's shape). Half the change in each element's spin–orbit energy is Ta −3.18, V −0.05, Te −0.01, Se −0.45. That splits what two elements cause together equally between them, and would add up to the first part if second order were exact.", "Orbital moments are means over a site's atoms, projected on orthogonalised (Löwdin) atomic orbitals, in second variation, and positive where parallel to the atom's spin.", "The anisotropy field 2|K|/M would be 167.1 T, but no field, magnetic hardness or energy product is given as a value where μ₀M is under 0.2 T.", "The dipolar part is summed over the spin density of the run without spin–orbit coupling. It leaves out each atom's field on itself, taking an atom to be all the points that lie nearest to it.", "In its projected form, r²SCAN sees the spin density only along the direction that is being tested, so a tilt of the spins away from that direction has no exchange field.", "The finest k-mesh has 1,800 points. The directions' energies are summed on it by tetrahedra, which have no smearing but converge more slowly with the k-mesh. The density, the spin and orbital moments and the elements' shares have a Gaussian smearing of 0.1 eV. The PAW data and the cutoff, of 495 eV, are the defaults of the DFT code.", "The remaining notes are on the crystal's structure and ground state.", "The magnetic order is undecided, since the lowest states are too close to rank with confidence."]}, "run_times": {"this_property": ["r²SCAN single point (9 atoms, 225 k-points, spin-polarised): 46 s on 4 vCPUs (Intel Xeon).", "NumPy and SciPy, dipolar sum over the spin density: 7 s on 4 vCPUs (Intel Xeon).", "r²SCAN single point with force-theorem magnetic anisotropy, continued from the converged state (9 atoms, 225 k-points, 1,800-point k-mesh for the non-self-consistent bands, spin-polarised): 5.5 min on 4 vCPUs (Intel Xeon).", "Together these used 26 vCPU-minutes."]}}